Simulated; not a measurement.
{"formula": "Sr4As", "space_group": "Pm-3m", "property": "relaxed structure and formation energy", "method": {"name": "r²SCAN+rVV10", "program": "dft"}, "notes": ["A learned potential took the relaxation's first steps, and DFT finished it. No distortion of lower symmetry was looked for, except any that an order of spins or orbitals brings, so the crystal may be unstable against one.", "The hull is built from a list of measured and predicted phases of these elements, in the same method. Most of those were relaxed by a learned potential and then loosely by DFT, which in a few left the potential's cell as it was.", "The states at the Fermi level are averaged over about 0.1 eV.", "A label such as Sr1 counts that element's sites, in the structure's order.", "The formation energy is relative to fcc Sr (ferromagnetic in r²SCAN+rVV10, unlike the real metal; the moments lower that metal by about 8 meV per Sr atom) and grey As.", "Our list of phases has no other structure of this formula, so none was compared."], "caution": "Some of these results are doubtful; see the notes after them.", "values": {"formation_energy_eV_per_atom": -0.575, "energy_above_hull_meV_per_atom": 115, "cohesive_energy_eV_per_atom": 2.74, "band_gap_eV": 0.0, "states_at_fermi_level_per_eV_per_atom": 0.6, "unenhanced_sommerfeld_coefficient_mJ_per_K2_per_mol_of_atoms": 1.43, "density_g_per_cm3": 3.01, "volume_Å3_per_atom": 46.98, "magnetic_order": "ferromagnetic", "kind_of_order_is_decided_in_this_method": false, "net_moment_μB_per_formula_unit": 1.15, "dimensions_of_bonding": 3, "is_polar": false, "nearest_neighbours_Å": {"Sr–As": 3.09, "Sr–Sr": 4.36}, "neighbours": {"Sr1": "12 Sr at 4.36 Å [cuboctahedron]", "Sr2": "2 As at 3.09 Å (180° apart) and 12 Sr at 4.36 Å", "As": "6 Sr at 3.09 Å [AsSr₆ octahedron]"}, "lowest_mixture_of_other_formulas": [{"formula": "Sr5As3", "space_group": "P6_3/mcm", "share_of_atoms": 0.533, "formation_energy_eV_per_atom": -1.293, "structure_is_from": "the Materials Project"}, {"formula": "Sr", "share_of_atoms": 0.467}], "energy_above_that_mixture_meV_per_atom": 115}, "structure": {"cell": {"a": 6.17}, "sites": [["Sr", "1a", 0, 0, 0], ["Sr", "3c", 0, 0.5, 0.5], ["As", "1b", 0.5, 0.5, 0.5]], "relaxed_in": "r²SCAN+rVV10", "before_relaxation": {"source": "a calculated one from the Alexandria database", "space_group": "Pm-3m", "cell": {"a": 6.187}, "sites": [["Sr", "1a", 0, 0, 0], ["Sr", "3c", 0, 0.5, 0.5], ["As", "1b", 0.5, 0.5, 0.5]]}}, "notes_on_the_results": {"notes": ["The magnetic order is undecided, since the lowest states are too close to rank with confidence. DFT often gives a metal weak moments that the real one lacks, so this one's may not be real."], "on_the_method": {"known_error": "On compounds with a large volume per atom in our tests, it missed measured formation enthalpies by 0.06 eV per atom and volumes by 1.7% on average. Its competing phases and elements may have used any of our builds. Put on one zero, their energies agreed within 0.13 meV per atom in nine of ten, but about one magnetic run in fifty ended in another state."}}, "run_times": {"relaxation_and_ground_state": ["The learned potential PET-MAD, first guess at the structure, which DFT may not use (5 atoms): 12 s on 4 vCPUs (Intel Xeon).", "r²SCAN+rVV10 single point, 4 runs: from 7 s (5 atoms, 54 k-points, spin-polarised) to 26 s (10 atoms, 128 k-points, spin-polarised, light settings) on 4 vCPUs (Intel Xeon), summing to 59 s.", "r²SCAN+rVV10 single point, 3 runs (spin-polarised, light settings): from 8 s (10 atoms, 128 k-points) to 12 s (20 atoms, 64 k-points) on 16 vCPUs, summing to 30 s.", "r²SCAN+rVV10 relaxation, 5 runs: from 5 s (5 atoms, 500 k-points, 4 steps) to 48 s (20 atoms, 128 k-points, spin-polarised, 4 steps) on 16 vCPUs, summing to 87 s.", "r²SCAN+rVV10 single point with band energies (5 atoms, 8×8×8 k-mesh, bands at 44 k-points, spin-polarised): 11 s on 16 vCPUs (AMD EPYC).", "Together these used 39 vCPU-minutes."]}}